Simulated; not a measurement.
{"formula": "La2MgTiO6", "space_group": "P2_1/c", "property": "point defect", "of": {"defect": "Ti vacancy"}, "method": {"name": "HSE06 supercell at one k-point, with the atoms held where r²SCAN left them after a search in PBEsol, and corrected for its size", "program": "VASP 6.6.1, with our DFT code for the band gap and the permittivities, and pydefect 0.10.1 for the correction", "known_error": "This sort of defect wasn't checked systematically, but donors' levels deeper than 0.1 eV were 0.3 eV from measured ones on average, and anion vacancies' 0.5 eV; it binds localised holes less deeply than our study in r²SCAN, by up to 2 eV in the widest gaps."}, "notes": ["Charges from +4 to −4 were calculated, in a supercell of 80 atoms whose images lie 11.1 Å apart. There, at one mean-value k-point, away from Γ, VASP relaxed 79 defect structures with PBEsol, and then, with r²SCAN, the best at each charge that the defect held. A relaxation stops, often at its first step in the second functional, once it is predicted to gain under 4 meV more in the first or 8 meV in the second, and that gain is counted. One that runs out of steps may have up to 50 meV left. The size correction (after Kumagai and Oba) uses a static permittivity of 30 to 33 by axis.", "At a charge of −2 or above, the vacancy's holes can bond the anions around it in many ways. So further starting structures brought those anions together, or moved one towards the empty site. The most promising new structures, if any, were also relaxed in r²SCAN, and count where it finds them clearly lower. A still lower one isn't ruled out.", "Only the nearest neighbours are listed, so longer bonds may be left out.", "In such a compound of Ti, HSE06's gap may be too wide as well as too narrow, and the levels' depths err with it.", "The remaining notes are on the crystal's structure and ground state.", "In a wide-gap oxide of Ti, V, Nb, Ta, Mo or W, the gap in r²SCAN is typically 0 to 15% below the measured edge of absorption, by our tests."], "caution": "Some of these results are doubtful; see the notes after them.", "values": {"host_band_gap_eV": 4.94, "stable_charges": null, "transition_levels": [{"charges": "+3/+2", "above_valence_band_eV": null, "below_conduction_band_eV": null}, {"charges": "+2/0", "above_valence_band_eV": null, "below_conduction_band_eV": null}, {"charges": "0/-2", "above_valence_band_eV": null, "below_conduction_band_eV": null}, {"charges": "-2/-4", "above_valence_band_eV": 1.69, "below_conduction_band_eV": 3.25}]}, "structure": {"cell": {"a": 5.559, "b": 5.587, "c": 9.624, "beta": 125.19}, "sites": [["La", "4e", 0.2562, 0.032, 0.7495], ["Mg", "2a", 0, 0, 0], ["Ti", "2d", 0.5, 0, 0.5], ["O", "4e", 0.1795, 0.0172, 0.257], ["O", "4e", 0.2635, 0.7087, 0.0404], ["O", "4e", 0.3341, 0.2212, 0.0421]], "relaxed_in": "r²SCAN", "starting_structure": "a measured one from the Crystallography Open Database"}, "ground_state": {"method": "r²SCAN", "program": "our DFT code", "energy_above_hull_meV_per_atom": 0, "magnetic_order": "none"}, "notes_on_the_results": {"notes": ["VASP then ran HSE06 on seven of the defect's structures and on the perfect cell, with the atoms held. Those are the states that were stable in r²SCAN or might become so, and the hybrid hasn't tested any other charge. The valence-band top is the perfect cell's highest level, moved by r²SCAN's step from its k-point to the true top, and the gap of 4.9 eV is HSE06's by our DFT code.", "As the Fermi level rises through the gap, the defect's charge seems to go from +3 to +2, then 0, then −2, then −4. (+3/+2) isn't settled, and came out 0.88 eV above the valence-band top and 4.06 eV below the conduction-band bottom. (+2/0) isn't settled: at a charge of +1, its electron might trap itself in so polar a crystal, and no distortion that would trap it was calculated. Whatever that state's energy, the charges +2 and 0 cross 1.29 eV above the valence-band top and 3.65 eV below the conduction-band bottom. The charge of 0 may not be stable at all, since the state at a charge of +1 may lie lower. (0/−2) isn't settled: at a charge of −1, its hole might trap itself in so polar a crystal, and no distortion that would trap it was calculated. Whatever that state's energy, the charges 0 and −2 cross 1.53 eV above the valence-band top and 3.41 eV below the conduction-band bottom. The charge of 0 may not be stable at all, since the state at a charge of −1 may lie lower. (−2/−4) lies 1.69 eV above the valence-band top and 3.25 eV below the conduction-band bottom. It takes more than one electron at once (negative U), and there the charge −3 lies 0.30 eV higher.", "Counting from the valence-band top, the study from r²SCAN's energies, in the same gap, has (+3/+2) at 1.08 eV; (+2/0) unsettled at 1.17 eV; (0/−2) unsettled at 1.47 eV; (−2/−3) at 1.49 eV; (−3/−4) at 1.66 eV. That study's energy at a charge of −3 isn't plain r²SCAN's, whose self-interaction tends to spread a carrier. The trapped hole's energy is taken from its orbital, as calculated in the same structure without that carrier.", "At a charge of −4, its 6 nearest O (at first 1.96 Å away) move about 0.2 Å outwards. At a charge of −2, its 6 nearest O (at first 1.96 Å away) move by up to 0.3 Å outwards and 0.3 Å inwards, and two O have formed a bond of 1.49 Å. At a charge of 0, one O atom nearby moves 1.6 Å towards the site, and then has 2 O at 1.47 Å. At a charge of +2, one O atom nearby moves 1.4 Å, and then has 2 O at 1.47 Å, while one other O atom moves 1.0 Å, and 5 atoms have between them formed 3 O–O bonds of 1.47 to 1.50 Å. At a charge of +3, with one unpaired electron and 70% of the atoms' spin on two O, one O atom nearby moves 1.4 Å, and then has 2 O at 1.43 Å, while one other O atom moves 1.1 Å, and 5 atoms have between them formed 3 O–O bonds of 1.41 to 1.44 Å.", "At a charge of +3, HSE06 leaves a force of 2.1 eV/Å, net of any in the perfect cell, on an atom, so that state might gain up to some tenths of an eV by relaxing. With self-interaction taken out, the study in r²SCAN traps a hole 1.66 eV from the valence-band top, at a charge of −3. Methods can differ by half an eV or more on such a carrier, even on one structure."]}, "run_times": {"this_property": ["Our DFT code, r²SCAN single point (20 atoms, 36 k-points): 18 s on 4 vCPUs (AMD EPYC).", "Our DFT code, HSE06 single point with band energies (20 atoms, 24 k-points, bands at 3 k-points): 62 s on 16 vCPUs (AMD EPYC).", "Our DFT code, r²SCAN single point with band energies (20 atoms, 72 k-points, bands at 4 k-points): 31 s on 4 vCPUs (AMD EPYC).", "Our DFT code, r²SCAN DFPT Γ-point phonons, permittivity and Born charges with their ground state (20 atoms, 36 k-points, further k-points of its own for the field's response): 52 s on 16 vCPUs (AMD EPYC).", "pydefect, finite-size charge corrections, 90 runs: 1 to 5 s each on 4 vCPUs, summing to 3.8 min.", "Its runs, timed or not, include those on the perfect crystal, and the semilocal search for the defect's structures."]}}